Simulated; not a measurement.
{"formula": "Ba4Ga2O7", "space_group": "P2_1/c", "property": "band gap under pressure", "method": {"name": "r²SCAN, from cells of slightly less and more volume with the shape and atoms relaxed, at 0 K", "program": "dft", "known_error": "In our tests of r²SCAN on nine mostly stiff crystals without moments, the gap's dE/d ln V was on average 1.0 eV from the measured one and its dE/dP 7 meV per GPa, though a soft crystal's error per GPa can be many times that."}, "notes": ["The remaining notes are on the crystal's structure and ground state.", "The gap in r²SCAN is typically 20 to 30% too narrow, by our tests."], "caution": "Some of these results are doubtful; see the notes after them.", "structure": {"cell": {"a": 17.72, "b": 10.683, "c": 7.293, "beta": 98.77}, "sites": [["Ba", "4e", 0.0773, 0.0841, 0.6754], ["Ba", "4e", 0.0964, 0.7144, 0.5066], ["Ba", "4e", 0.2452, 0.2142, 0.9566], ["Ba", "4e", 0.2503, 0.5452, 0.7945], ["Ba", "4e", 0.4043, 0.7365, 0.5486], ["Ba", "4e", 0.4194, 0.1044, 0.6696], ["Ga", "4e", 0.0661, 0.0737, 0.2036], ["Ga", "4e", 0.2652, 0.5599, 0.299], ["Ga", "4e", 0.4106, 0.071, 0.187], ["O", "2a", 0, 0, 0], ["O", "4e", 0.0064, 0.6559, 0.1816], ["O", "4e", 0.1001, 0.5682, 0.8381], ["O", "4e", 0.1418, 0.1848, 0.1793], ["O", "4e", 0.1827, 0.5344, 0.4186], ["O", "4e", 0.2609, 0.0613, 0.6176], ["O", "4e", 0.2842, 0.7196, 0.2319], ["O", "4e", 0.3445, 0.1773, 0.2837], ["O", "4e", 0.3524, 0.0023, 0.9682], ["O", "4e", 0.4254, 0.5638, 0.8481], ["O", "4e", 0.4946, 0.1603, 0.1497]], "relaxed_in": "r²SCAN", "starting_structure": "a measured one from the Crystallography Open Database"}, "values": {"gap_slope_with_pressure_meV_per_GPa": null, "gap_slope_with_log_volume_eV": null, "least_direct_gap_slope_with_log_volume_eV": null, "hydrostatic_bulk_modulus_GPa": null}, "ground_state": {"method": "r²SCAN", "program": "dft", "energy_above_hull_meV_per_atom": 0, "band_gap_eV": 4.13, "magnetic_order": "none"}, "notes_on_the_results": {"notes": ["Under pressure the structure rearranges, with atoms moving by up to 0.26 Å, so the numbers that follow may be far off, and don't count as results. With 2% less and more volume (steps of 0.02 in ln V), and the shape and atoms relaxed, the pressure changes by +1.20 and −0.73 GPa, which is a bulk modulus of 48.3 GPa. Each 1% of volume changes a by 0.35%, b by 0.25% and c by 0.37%, and the angles too. The r²SCAN gap changes by +102 meV when squeezed and by −110 meV when stretched, so dE/d ln V is −5.28 eV and dE/dP is 109.5 meV per GPa. The least direct gap changes by +96 meV when squeezed and by −136 meV when stretched. Those make no single slope. The squeezed side alone gives a dE/d ln V of −4.80 eV and the stretched side −6.79, and neither counts as a result.", "Its elastic constants didn't settle whether the structure is mechanically stable, and these results are for it with its symmetry kept."]}, "run_times": {"this_property": ["r²SCAN relaxation in a fixed cell, 9 runs (78 atoms, 30 k-points): from 2.4 min (6 steps) to 4.3 min (7 steps) on 16 vCPUs, summing to 32 min.", "r²SCAN single point with band energies, 3 runs (78 atoms, 12 k-points): from 45 s to 49 s (both of those: bands at 18 k-points) on 16 vCPUs (AMD EPYC), summing to 2.3 min.", "Together these used 9.2 vCPU-hours."]}}